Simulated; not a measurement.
{"formula": "CaMnSe2", "space_group": "R-3m", "property": "phonon spectrum", "method": {"name": "harmonic phonons by finite displacements in r²SCAN", "program": "The DFT code for the forces and phonopy 4.13 for the interpolation, with our own scripts for the force constants and sums", "known_error": "In our tests of r²SCAN on magnetic insulators, mostly with a U, the highest optical frequency at Γ, without any longitudinal shift, was typically 1% from the measured one and at worst 35% (17 crystals), and the entropy, which lacks the spins' part, up to 22% too low (4)."}, "notes": ["The force constants are from frozen waves at 8 distinct wavevectors, on a superlattice that is at least 8 Å across.", "In its magnetic state the force constants repeat in a cell 2 times the primitive one, in which modes are counted.", "The LO–TO splitting is from Born charges and ε∞ found by perturbation theory with PBEsol+U, on the crystal as relaxed in PBEsol+U, with a U of 3.9 eV on Mn, so the longitudinal modes and the highest frequency are less sure than the rest.", "The modes are counted in a larger cell than the crystal's primitive one, and each wave holds several of the crystal's own. So Γ, the zone's boundary and a wave that doubles the cell are here the larger cell's, and no frequency counts as the crystal's value at one of those.", "On a superlattice under 10 Å across the displacements may be off by 5% or more, since it has few of the long waves on which they rest.", "The sums over the modes are given whether or not the crystal survives to each temperature, and leave out anharmonicity, thermal expansion and the spins' part.", "An instability between the calculated wavevectors could be missed, as could a weak one to a uniform strain.", "The Debye temperature is that of a Debye spectrum with the same mean frequency, and can lie far from the usual one, which rests on the sound waves.", "The dispersion's lines are in the reciprocal axes of the conventional cell, and run from Γ up to the wave that doubles the cell in which modes are counted, so each point also has the modes that are folded onto it. A point with * is interpolated, which is least sure for the lowest branches, and can make a real mode imaginary. At ζ = 0 the longitudinal modes have their shift for that direction. On a superlattice under 10 Å across, a low mode with * can be off by half or more, as one was in our test of HfVGe. The moments make some equivalent directions unlike. Each line is only one of those, and its indices don't say which.", "Wavevectors q are in the reciprocal axes of the conventional cell.", "The remaining notes are on the crystal's structure and ground state.", "r²SCAN can choose the wrong magnetic order, or give one to a crystal that really has none."], "caution": "The crystal's structure or ground state is in some doubt; see the notes after the results.", "structure": {"cell": {"a": 4.033, "c": 19.627}, "sites": [["Ca", "3a", 0, 0, 0], ["Mn", "3b", 0, 0, 0.5], ["Se", "6c", 0, 0, 0.2426]], "relaxed_in": "r²SCAN", "starting_structure": "a calculated one from the Materials Project"}, "values": {"has_imaginary_modes": false, "highest_frequency_cm-1": 269, "dispersion_in_the_larger_cell_cm-1": {"(ζ, 0, 0)": {"ζ = 0": [0, 0, 0, 74, 77, 95, 105, 112, 113, 113, 113, 115, 121, 123, 145, 157, 168, 170, 174, 185, 192, 229, 242, 246], "ζ = 3/8*": [79, 81, 83, 87, 90, 98, 100, 107, 117, 120, 126, 133, 136, 140, 145, 153, 157, 164, 180, 191, 193, 196, 223, 236], "ζ = 3/4*": [61, 64, 84, 88, 90, 101, 104, 108, 113, 114, 125, 126, 131, 144, 151, 155, 164, 166, 183, 190, 195, 213, 215, 224], "ζ = 9/8*": [53, 58, 78, 83, 87, 91, 95, 96, 102, 116, 123, 127, 136, 141, 142, 150, 158, 169, 175, 190, 192, 208, 223, 252], "ζ = 3/2": [72, 72, 76, 76, 94, 94, 111, 111, 112, 112, 113, 113, 122, 122, 158, 158, 169, 169, 185, 185, 192, 192, 245, 245]}, "(ζ, ζ, 0)": {"ζ = 0": [0, 0, 0, 74, 77, 95, 106, 112, 113, 113, 113, 115, 121, 122, 145, 157, 168, 170, 174, 185, 192, 229, 242, 246], "ζ = 1/6*": [68, 69, 76, 77, 88, 95, 99, 103, 112, 116, 121, 128, 136, 138, 141, 151, 161, 167, 182, 185, 197, 203, 227, 236], "ζ = 1/4*": [61, 64, 84, 88, 90, 101, 104, 108, 113, 114, 125, 126, 131, 144, 151, 155, 164, 166, 183, 190, 195, 213, 215, 224], "ζ = 1/3*": [70, 77, 87, 88, 90, 99, 103, 104, 118, 127, 130, 131, 137, 138, 146, 148, 157, 159, 188, 189, 204, 207, 211, 224], "ζ = 1/2": [72, 72, 76, 76, 94, 94, 111, 111, 112, 112, 113, 113, 122, 122, 158, 158, 169, 169, 185, 185, 192, 192, 245, 245]}, "(0, 0, ζ)": {"ζ = 0": [0, 0, 0, 74, 77, 95, 105, 107, 112, 113, 113, 114, 115, 121, 157, 168, 170, 173, 174, 185, 192, 195, 246, 261], "ζ = 3/8*": [17, 18, 31, 75, 80, 96, 101, 101, 104, 113, 116, 118, 121, 124, 157, 165, 167, 174, 174, 184, 193, 197, 243, 262], "ζ = 3/4*": [34, 35, 60, 77, 87, 91, 92, 97, 100, 115, 120, 122, 129, 131, 152, 157, 162, 174, 174, 183, 194, 201, 236, 265], "ζ = 9/8*": [50, 51, 80, 80, 81, 87, 90, 91, 110, 118, 122, 125, 133, 134, 135, 156, 160, 174, 174, 181, 195, 203, 228, 268], "ζ = 3/2": [65, 65, 67, 68, 84, 85, 92, 105, 118, 120, 120, 124, 126, 130, 136, 154, 161, 174, 175, 181, 196, 204, 224, 269]}}, "density_of_states": {"bin_width_cm-1": 20, "percent_of_modes": [0, 1, 2, 8, 17, 14, 15, 12, 8, 12, 5, 5, 2, 0]}, "mean_frequency_cm-1": 137, "mean_frequency_by_element_cm-1": {"Ca": 178, "Mn": 113, "Se": 128}, "debye_temperature_of_the_mean_frequency_K": 263, "widest_gap_cm-1": 0, "zero_point_energy_meV_per_atom": 25.5, "vibrational_free_energy_meV_per_atom": {"50 K": 25, "100 K": 20, "200 K": -2, "298 K": -36, "600 K": -182, "1000 K": -437}, "vibrational_entropy_J_per_K_mol_atoms": {"50 K": 4.1, "100 K": 13.7, "200 K": 28.1, "298 K": 37.5, "600 K": 54.5, "1000 K": 67.2}, "isochoric_heat_capacity_J_per_K_mol_atoms": {"50 K": 9.1, "100 K": 18.1, "200 K": 22.8, "298 K": 24.0, "600 K": 24.7, "1000 K": 24.9}, "isochoric_specific_heat_at_298_K_J_per_g_K": 0.379, "mean_on_site_force_constant_N_per_m": {"Ca": 81, "Mn": 46, "Se": 84}, "rms_displacement_along_one_axis_at_298_K_Å": {"Ca": 0.099, "Mn": 0.12, "Se": 0.092}, "rms_displacement_along_one_axis_at_0_K_Å": {"Ca": 0.052, "Mn": 0.055, "Se": 0.043}, "rms_displacement_by_axis_at_298_K_Å": {"Ca": {"c": 0.104, "perpendicular to c": 0.096}, "Mn": {"c": 0.119, "perpendicular to c": 0.121}, "Se": {"c": 0.091, "perpendicular to c": 0.093}}}, "ground_state": {"method": "r²SCAN", "program": "dft", "energy_above_hull_meV_per_atom": 59, "magnetic_order": "antiferromagnetic"}, "notes_on_the_results": {"notes": ["At Γ the optical modes are at 74, 77, 95, 105, 107, 112, 113, 113, 114, 115, 121, 145, 157, 168, 170, 173, 174, 185, 192, 229 and 246 cm⁻¹. That is without the field of a longitudinal wave, with which the highest is 261 cm⁻¹.", "On the zone's boundary, where a wave doubles the cell, the lowest mode at each point is 60 cm⁻¹ at q = (1/4, 0, 1), 65 cm⁻¹ at q = (0, 1/4, 1/2), 65 cm⁻¹ at q = (0, 0, 3/2), 72 cm⁻¹ at q = (0, 1/2, 1), 78 cm⁻¹ at q = (1/4, 1/4, 3/2), 81 cm⁻¹ at q = (1/2, 0, 1/2) and 82 cm⁻¹ at q = (1/4, 1/4, 0). The softest has 52% of its kinetic energy on Se, 35% on Mn and 13% on Ca. Mn moves furthest.", "The spectrum has no gap wider than 6 cm⁻¹.", "The forces are those of its calculated antiferromagnetic order at 0 K.", "The remaining notes are on the crystal's structure and ground state.", "Without a U, the gap in r²SCAN of a compound with moments on an open d shell can be several times too narrow."]}, "run_times": {"this_property": ["r²SCAN single point, 58 runs (spin-polarised): from 17 s (16 atoms, 64 k-points) to 44 s (32 atoms, 32 k-points) on 16 vCPUs (AMD EPYC), summing to 32 min.", "PBEsol+U single point (16 atoms, 30 k-points, spin-polarised): 18 s on 4 vCPUs (AMD EPYC).", "PBEsol+U single point (16 atoms, 120 k-points, spin-polarised): 13 s on 16 vCPUs (AMD EPYC).", "PBEsol+U relaxation (16 atoms, 30 k-points, spin-polarised, 5 steps): 15 s on 16 vCPUs (AMD EPYC).", "PBEsol+U single point with band energies, 3 runs (16 atoms, 120 k-points, spin-polarised): from 13 s (bands at 11 k-points) to 29 s (bands at 77 k-points) on 16 vCPUs (AMD EPYC), summing to 65 s.", "PBEsol+U DFPT permittivity and Born charges with their ground state (16 atoms, 48 k-points, further k-points of its own for the field's response, spin-polarised): 91 s on 16 vCPUs (AMD EPYC).", "phonopy, phonon spectrum and thermal properties from given force constants (8 atoms): 2 s on 4 vCPUs (Intel Xeon).", "phonopy, phonon density of states from given force constants (8 atoms): 1 s on 4 vCPUs (Intel Xeon).", "phonopy, phonon dispersion from given force constants (8 atoms): 1 s on 4 vCPUs (Intel Xeon).", "Together these used 9.4 vCPU-hours."]}}